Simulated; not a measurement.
{"material": "amorphous As₃₃Se₄₃S₂₄", "nominal_atomic_percent": {"As": 33.0, "S": 24.0, "Se": 43.0}, "how_its_cells_were_made": "A learned potential (a NEP) cooled 6 melts of about 100 atoms (starting temperature 1200 K) at 0.7 K/ps, under 0.3 GPa, and another, PET-MAD, annealed them. VASP, in r²SCAN+rVV10 without spin, then relaxed each glass's atoms and volume at 0 K. The melts were cooled under a load, which was chosen to bring six trial glasses near their measured densities. So fast a quench leaves more disorder than a real glass has, and the composition may really crystallise or unmix.", "cell": "Number 2 of 6. One cell's values scatter about the glass's.", "atoms_in_the_cell": {"As": 34, "S": 25, "Se": 44}, "structure": {"method": "A learned potential's quench, last relaxed in r²SCAN+rVV10 by our DFT code.", "cubic_cell_side_angstrom": 14.326, "positions_angstrom": {"As": [[2.54, 2.06, 0.46], [13.49, 5.28, 11.72], [10.68, 4.83, 6.12], [2.49, 11.58, 10.82], [10.88, 6.21, 2.98], [13.52, 12.36, 11.63], [9.09, 7.65, 9.67], [7.75, 4.56, 8.11], [1.52, 12.06, 2.57], [5.16, 6.06, 2.43], [8.39, 5.57, 12.2], [12.62, 9.96, 9.08], [12.18, 7.99, 6.06], [5.28, 11.01, 8.31], [8.17, 7.06, 1.05], [0.24, 10.26, 3.76], [4.11, 13.95, 12.28], [10.2, 14.14, 11.58], [10.07, 1.2, 6.08], [13.94, 10.24, 0.29], [5.88, 2.34, 13.37], [10.3, 2.42, 1.42], [7.17, 11.04, 4.72], [5.36, 14.16, 1.44], [0.78, 7.29, 13.76], [1.92, 7.41, 2.86], [7.39, 13.68, 9.17], [13.71, 2.13, 1.64], [2.18, 2.67, 3.74], [1.66, 0.29, 6.32], [0.56, 11.34, 6.98], [4.9, 7.4, 9.12], [5.6, 7.85, 5.29], [3.45, 1.8, 9.09]], "S": [[7.68, 11.65, 1.63], [0.5, 1.65, 13.99], [12.16, 6.05, 7.34], [3.07, 5.9, 1.59], [9.71, 6.48, 13.8], [7.12, 13.7, 6.9], [12.88, 10.49, 2.29], [1.32, 13.42, 11.44], [6.11, 4.58, 9.76], [0.55, 1.75, 5.0], [0.7, 3.8, 2.45], [2.51, 3.83, 9.29], [7.22, 9.25, 6.06], [1.79, 10.6, 0.85], [4.48, 9.51, 9.8], [11.83, 4.56, 4.17], [6.25, 0.11, 12.88], [5.63, 2.08, 1.35], [8.51, 10.2, 13.0], [11.15, 0.35, 1.03], [0.94, 5.1, 13.11], [13.44, 11.55, 5.21], [4.27, 11.72, 12.3], [6.49, 4.61, 6.22], [8.12, 6.76, 7.81]], "Se": [[13.17, 12.43, 14.02], [1.7, 7.77, 10.77], [9.85, 2.27, 11.77], [7.29, 11.36, 9.66], [3.15, 6.96, 7.48], [6.69, 2.5, 5.61], [3.56, 8.84, 6.15], [3.55, 2.74, 12.72], [3.76, 11.76, 3.47], [12.92, 7.38, 12.76], [4.37, 14.02, 3.68], [10.9, 9.48, 7.44], [3.79, 1.43, 6.7], [3.16, 13.96, 0.29], [3.7, 6.61, 11.09], [12.18, 3.67, 0.58], [11.51, 2.82, 7.19], [8.63, 5.32, 2.67], [9.78, 14.17, 9.2], [3.61, 12.72, 8.99], [8.75, 2.41, 4.47], [7.29, 7.57, 11.34], [0.33, 9.11, 7.68], [12.55, 0.26, 11.41], [8.82, 10.34, 3.12], [8.68, 12.42, 5.98], [10.1, 7.61, 4.8], [11.81, 0.52, 4.53], [14.18, 7.07, 1.68], [10.48, 9.6, 12.28], [10.12, 5.6, 10.48], [10.6, 13.63, 2.92], [8.98, 12.02, 14.29], [13.15, 12.24, 8.45], [6.12, 6.06, 0.2], [5.42, 8.43, 2.95], [1.11, 6.09, 4.8], [0.55, 3.3, 8.23], [2.85, 4.61, 5.1], [0.24, 6.28, 9.73], [10.74, 11.28, 10.59], [8.83, 2.59, 13.85], [0.49, 0.97, 8.37], [5.74, 2.4, 9.8]]}}, "density": {"method": "The volume that VASP's r²SCAN+rVV10 gave after the learned potential's quench.", "known_error": "It was about 4% under the measured density in 32 chalcogenide glasses and films.", "g_per_cm3": 3.85}, "thermal_conductivity": {"method": "Calculated by the harmonic theory of Allen and Feldman, in r²SCAN+rVV10 without spin, by our plane-wave PAW DFT code. That relaxed the cell's atoms again at its volume, to 0.003 eV/Å, and found its force constants by perturbation theory, at 300 eV and Γ. They were interpolated to 4×4×4 wavevectors, with the long-ranged forces of the Born charges. A mode's diffusivity sums its couplings to the others by the heat flux, and we gave that sum's delta function a Gaussian's standard deviation of 0.43 meV, which is four spacings of the lower half of the modes. The modes have Bose–Einstein statistics, and the structure is frozen at every temperature. Anharmonicity, the long free paths of sound waves, any electrons' heat and a film's interfaces are left out.", "known_error": "It usually reads low, and it failed its check on changes. For about 35 chalcogenide glasses and films at room temperature, it gave a median of about 0.75 of the measured value, and 0.6 to 1.15 for eight in ten. Most bulk selenides read about 0.7, as did Ge₂Sb₂Te₅, the best-measured film, while one laboratory's films and two Te-rich glasses mostly read high. It followed the changes among bulk Ge–Ga–Se glasses, but among like tellurides it did worse than assuming none. Other temperatures are unchecked, and many such glasses soften or crystallise below 600 K.", "cautions": ["Some of these results are doubtful; see the notes after them."], "at_300_k_w_per_m_k": 0.147, "along_x_y_and_z_at_300_k_w_per_m_k": [0.14, 0.133, 0.168], "by_temperature_w_per_m_k": {"100 K": 0.133, "150 K": 0.141, "200 K": 0.144, "250 K": 0.146, "300 K": 0.147, "400 K": 0.148, "500 K": 0.149, "600 K": 0.149}, "notes_on_the_results": {"cautions": ["In this cell, some interpolated modes away from Γ are imaginary, and are left out."]}}, "dielectric_response": {"method": "Perturbation theory in r²SCAN+rVV10 by our DFT code, on one shifted k-point, with the ions' part from the harmonic modes at Γ. One soft mode can dominate that part in a cell.", "known_error": "These weren't checked against measurements, and defect levels in a quenched cell's gap can inflate them. In 99 chalcogenide cells the electronic constant was a median 6% above that of a method in VASP, and the static one 9%.", "electronic_dielectric_constant": 7.1, "static_dielectric_constant": 11.5, "mean_born_charges_e": {"As": 1.82, "S": -1.15, "Se": -0.75}}, "run_times": ["r²SCAN+rVV10 relaxation, perturbation theory with a field and Allen–Feldman sums in our DFT code (103 atoms): 995 s on 16 vCPUs (AMD EPYC)."]}